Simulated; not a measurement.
{"material": "amorphous Lu₀.₉Ca₀.₁O₁.₄₅ on 4H-SiC", "family": "amorphous insulators on GaN and silicon carbide", "design": {"channel": "4H-SiC", "host": "Lu", "guest": "Ca", "share": 0.1, "nitrogen": 0}, "what": "one periodic stack of amorphous Lu₀.₉Ca₀.₁O₁.₄₅ and 4H-SiC(0001), with two interfaces", "formula": "Ca4Lu34C120H24O67Si120", "method": "Quenched from the melt with the learned potential PET-MAD, and partly relaxed in r²SCAN with the channel's inner planes held. The barriers use this stack's line-up, HSE06 edges for the channel, and dielectric-dependent PBE0 edges for the vibrating glass. The channel is two mirrored halves, whose backs are capped with hydrogen and face each other across a gap.", "check_against_measurements": {"summary": "Barriers for holes were compared with 18 photoemission values from three groups, mostly of simple oxides on GaN. A change of insulator within one group's values was 0.63 eV off, against 1.03 eV for predicting no change, but among the metal oxides alone it was hardly better than predicting no change. Barriers for electrons failed the same check (1.6 eV off, no better than no change), and oxynitrides, the interface's own dipole and the other properties are unchecked.", "properties": {"barrier for holes": {"bar": "missed, with an error in a change of 0.63 eV, where 0.5 was allowed and predicting no change gives 1.03", "least_change_taken_as_resolved": "0.65 eV"}}, "failed": {"barrier for electrons": "an error in a change of 1.63 eV, against a bar of 0.50 and 1.60 for predicting no change"}}, "known_limit": "Against 12 measured cases on GaN and SiC, ten of this method's conduction edges were within about 0.8 eV, as often high as low. MgO's was about 3 eV too low, and that of an oxide of Al and Ti 1.5 eV too high. So a change in the barrier for electrons between insulators was no better than predicting none.", "caveats": ["By our own rule, a cell is partly crystallised if its cations' strongest Bragg peak is over half a perfect crystal's. Glassy ones have 0.15 to 0.4 of it, and some lie between.", "The hybrid's gaps of these glasses can miss those of real films by about 2 eV either way. Silica's is 9.9 eV against a measured 8.9 (Afanas'ev and Stesmans, 2000), and MgO's barriers on GaN are 2.3 eV for holes and 0.1 for electrons, against a measured 1.2 and 2.8 (Supardan and colleagues, 2019)."], "quench_ps": 13.8, "partly_crystallised": false, "strongest_bragg_peak_of_the_cations": 0.353, "barriers_ev": {"electrons": -0.145, "holes": 2.545}, "r2scan_gap_at_one_k_point_ev": 2.018, "largest_force_left_ev_angstrom": 0.081, "structure_from_learned_potential": {"lattice_angstrom": [[9.228, 5.328, 0.0], [-9.228, 5.328, 0.0], [0.0, 0.0, 44.641]], "sites_fractional": [["Si", 0.9972, 0.5021, 0.6147], ["Si", 0.1721, 0.8381, 0.615], ["Si", 0.0012, 0.0008, 0.6137], ["Si", 0.1609, 0.3331, 0.6134], ["Si", 0.3294, 0.666, 0.6164], ["Si", 0.3359, 0.1683, 0.6114], ["Si", 0.4926, 0.4963, 0.6143], ["Si", 0.6642, 0.8338, 0.6147], ["Si", 0.5026, 0.004, 0.6151], ["Si", 0.6675, 0.3369, 0.6115], ["Si", 0.8303, 0.6659, 0.6139], ["Si", 0.8338, 0.1682, 0.613], ["C", 0.1663, 0.6683, 0.6009], ["C", 0.3364, 0.0012, 0.5993], ["C", 0.1663, 0.168, 0.5995], ["C", 0.3295, 0.5006, 0.6005], ["C", 0.4974, 0.8335, 0.6014], ["C", 0.5005, 0.3364, 0.5984], ["C", 0.6623, 0.6659, 0.6008], ["C", 0.8323, 0.9993, 0.6], ["C", 0.6667, 0.1678, 0.5996], ["C", 0.8336, 0.5031, 0.599], ["C", 0.0007, 0.8331, 0.6007], ["C", 0.9975, 0.3352, 0.5993], ["Si", 0.1668, 0.667, 0.5582], ["Si", 0.334, 0.9996, 0.5573], ["Si", 0.1663, 0.1669, 0.5573], ["Si", 0.3327, 0.5005, 0.5578], ["Si", 0.499, 0.8331, 0.5582], ["Si", 0.5002, 0.3343, 0.5568], ["Si", 0.6657, 0.6665, 0.5579], ["Si", 0.833, 0.9996, 0.5576], ["Si", 0.6663, 0.1664, 0.5573], ["Si", 0.8339, 0.5009, 0.5572], ["Si", 0.0003, 0.833, 0.5579], ["Si", 0.9996, 0.3339, 0.5573], ["C", 0.1667, 0.5, 0.5435], ["C", 0.3333, 0.8333, 0.5435], ["C", 0.1667, 1.0, 0.5435], ["C", 0.3333, 0.3333, 0.5435], ["C", 0.5, 0.6667, 0.5435], ["C", 0.5, 0.1667, 0.5435], ["C", 0.6667, 0.5, 0.5435], ["C", 0.8333, 0.8333, 0.5435], ["C", 0.6667, 1.0, 0.5435], ["C", 0.8333, 0.3333, 0.5435], ["C", 0.0, 0.6667, 0.5435], ["C", 0.0, 0.1667, 0.5435], ["Si", 0.1667, 0.5, 0.5011], ["Si", 0.3333, 0.8333, 0.5011], ["Si", 0.1667, 1.0, 0.5011], ["Si", 0.3333, 0.3333, 0.5011], ["Si", 0.5, 0.6667, 0.5011], ["Si", 0.5, 0.1667, 0.5011], ["Si", 0.6667, 0.5, 0.5011], ["Si", 0.8333, 0.8333, 0.5011], ["Si", 0.6667, 1.0, 0.5011], ["Si", 0.8333, 0.3333, 0.5011], ["Si", 0.0, 0.6667, 0.5011], ["Si", 0.0, 0.1667, 0.5011], ["C", 0.1667, 0.6667, 0.4869], ["C", 0.3333, 0.0, 0.4869], ["C", 0.1667, 0.1667, 0.4869], ["C", 0.3333, 0.5, 0.4869], ["C", 0.5, 0.8333, 0.4869], ["C", 0.5, 0.3333, 0.4869], ["C", 0.6667, 0.6667, 0.4869], ["C", 0.8333, 0.0, 0.4869], ["C", 0.6667, 0.1667, 0.4869], ["C", 0.8333, 0.5, 0.4869], ["C", 0.0, 0.8333, 0.4869], ["C", 0.0, 0.3333, 0.4869], ["Si", 0.1667, 0.6667, 0.4447], ["Si", 0.3333, 0.0, 0.4447], ["Si", 0.1667, 0.1667, 0.4447], ["Si", 0.3333, 0.5, 0.4447], ["Si", 0.5, 0.8333, 0.4447], ["Si", 0.5, 0.3333, 0.4447], ["Si", 0.6667, 0.6667, 0.4447], ["Si", 0.8333, 0.0, 0.4447], ["Si", 0.6667, 0.1667, 0.4447], ["Si", 0.8333, 0.5, 0.4447], ["Si", 0.0, 0.8333, 0.4447], ["Si", 0.0, 0.3333, 0.4447], ["C", 1.0, 0.5, 0.4307], ["C", 0.1667, 0.8333, 0.4307], ["C", 0.0, 0.0, 0.4307], ["C", 0.1667, 0.3333, 0.4307], ["C", 0.3333, 0.6667, 0.4307], ["C", 0.3333, 0.1667, 0.4307], ["C", 0.5, 0.5, 0.4307], ["C", 0.6667, 0.8333, 0.4307], ["C", 0.5, 1.0, 0.4307], ["C", 0.6667, 0.3333, 0.4307], ["C", 0.8333, 0.6667, 0.4307], ["C", 0.8333, 0.1667, 0.4307], ["Si", 1.0, 0.5, 0.3883], ["Si", 0.1667, 0.8333, 0.3883], ["Si", 0.0, 0.0, 0.3883], ["Si", 0.1667, 0.3333, 0.3883], ["Si", 0.3333, 0.6667, 0.3883], ["Si", 0.3333, 0.1667, 0.3883], ["Si", 0.5, 0.5, 0.3883], ["Si", 0.6667, 0.8333, 0.3883], ["Si", 0.5, 1.0, 0.3883], ["Si", 0.6667, 0.3333, 0.3883], ["Si", 0.8333, 0.6667, 0.3883], ["Si", 0.8333, 0.1667, 0.3883], ["C", 0.1667, 0.6667, 0.3741], ["C", 0.3333, 0.0, 0.3741], ["C", 0.1667, 0.1667, 0.3741], ["C", 0.3333, 0.5, 0.3741], ["C", 0.5, 0.8333, 0.3741], ["C", 0.5, 0.3333, 0.3741], ["C", 0.6667, 0.6667, 0.3741], ["C", 0.8333, 0.0, 0.3741], ["C", 0.6667, 0.1667, 0.3741], ["C", 0.8333, 0.5, 0.3741], ["C", 0.0, 0.8333, 0.3741], ["C", 0.0, 0.3333, 0.3741], ["H", 0.1667, 0.6667, 0.3502], ["H", 0.3333, 0.0, 0.3502], ["H", 0.1667, 0.1667, 0.3502], ["H", 0.3333, 0.5, 0.3502], ["H", 0.5, 0.8333, 0.3502], ["H", 0.5, 0.3333, 0.3502], ["H", 0.6667, 0.6667, 0.3502], ["H", 0.8333, 0.0, 0.3502], ["H", 0.6667, 0.1667, 0.3502], ["H", 0.8333, 0.5, 0.3502], ["H", 0.0, 0.8333, 0.3502], ["H", 0.0, 0.3333, 0.3502], ["Si", 0.9994, 0.4996, 0.9991], ["Si", 0.1639, 0.8317, 0.9997], ["Si", 0.0004, 0.0014, 0.9994], ["Si", 0.1694, 0.3391, 0.9992], ["Si", 0.337, 0.6742, 0.999], ["Si", 0.3349, 0.1744, 0.9996], ["Si", 0.5024, 0.5065, 0.9989], ["Si", 0.6666, 0.8385, 0.0001], ["Si", 0.4961, 0.0072, 0.0], ["Si", 0.6644, 0.3377, 0.9996], ["Si", 0.8323, 0.6694, 0.0002], ["Si", 0.8325, 0.1693, 0.9999], ["C", 0.1666, 0.6665, 0.0134], ["C", 0.3287, 0.0028, 0.0138], ["C", 0.1658, 0.1704, 0.0134], ["C", 0.3345, 0.5054, 0.0133], ["C", 0.5005, 0.8397, 0.0138], ["C", 0.5002, 0.3386, 0.0143], ["C", 0.6673, 0.6719, 0.014], ["C", 0.8343, 0.0032, 0.0137], ["C", 0.6664, 0.1706, 0.0138], ["C", 0.8344, 0.5027, 0.0136], ["C", 0.9995, 0.8354, 0.0141], ["C", 0.0006, 0.3352, 0.0136], ["Si", 0.1666, 0.6663, 0.0561], ["Si", 0.3323, 0.0005, 0.0562], ["Si", 0.1665, 0.1673, 0.056], ["Si", 0.3334, 0.5009, 0.0559], ["Si", 0.5, 0.8342, 0.0562], ["Si", 0.5, 0.3343, 0.0563], ["Si", 0.6666, 0.6674, 0.0563], ["Si", 0.8335, 0.0005, 0.0563], ["Si", 0.6666, 0.1673, 0.0562], ["Si", 0.8337, 0.5004, 0.0561], ["Si", 0.0, 0.8338, 0.0563], ["Si", 0.0003, 0.3338, 0.0562], ["C", 0.1667, 0.5, 0.0704], ["C", 0.3333, 0.8333, 0.0704], ["C", 0.1667, 1.0, 0.0704], ["C", 0.3333, 0.3333, 0.0704], ["C", 0.5, 0.6667, 0.0704], ["C", 0.5, 0.1667, 0.0704], ["C", 0.6667, 0.5, 0.0704], ["C", 0.8333, 0.8333, 0.0704], ["C", 0.6667, 1.0, 0.0704], ["C", 0.8333, 0.3333, 0.0704], ["C", 0.0, 0.6667, 0.0704], ["C", 0.0, 0.1667, 0.0704], ["Si", 0.1667, 0.5, 0.1128], ["Si", 0.3333, 0.8333, 0.1128], ["Si", 0.1667, 1.0, 0.1128], ["Si", 0.3333, 0.3333, 0.1128], ["Si", 0.5, 0.6667, 0.1128], ["Si", 0.5, 0.1667, 0.1128], ["Si", 0.6667, 0.5, 0.1128], ["Si", 0.8333, 0.8333, 0.1128], ["Si", 0.6667, 1.0, 0.1128], ["Si", 0.8333, 0.3333, 0.1128], ["Si", 0.0, 0.6667, 0.1128], ["Si", 0.0, 0.1667, 0.1128], ["C", 0.1667, 0.6667, 0.1269], ["C", 0.3333, 0.0, 0.1269], ["C", 0.1667, 0.1667, 0.1269], ["C", 0.3333, 0.5, 0.1269], ["C", 0.5, 0.8333, 0.1269], ["C", 0.5, 0.3333, 0.1269], ["C", 0.6667, 0.6667, 0.1269], ["C", 0.8333, 0.0, 0.1269], ["C", 0.6667, 0.1667, 0.1269], ["C", 0.8333, 0.5, 0.1269], ["C", 0.0, 0.8333, 0.1269], ["C", 0.0, 0.3333, 0.1269], ["Si", 0.1667, 0.6667, 0.1692], ["Si", 0.3333, 0.0, 0.1692], ["Si", 0.1667, 0.1667, 0.1692], ["Si", 0.3333, 0.5, 0.1692], ["Si", 0.5, 0.8333, 0.1692], ["Si", 0.5, 0.3333, 0.1692], ["Si", 0.6667, 0.6667, 0.1692], ["Si", 0.8333, 0.0, 0.1692], ["Si", 0.6667, 0.1667, 0.1692], ["Si", 0.8333, 0.5, 0.1692], ["Si", 0.0, 0.8333, 0.1692], ["Si", 0.0, 0.3333, 0.1692], ["C", 1.0, 0.5, 0.1832], ["C", 0.1667, 0.8333, 0.1832], ["C", 0.0, 0.0, 0.1832], ["C", 0.1667, 0.3333, 0.1832], ["C", 0.3333, 0.6667, 0.1832], ["C", 0.3333, 0.1667, 0.1832], ["C", 0.5, 0.5, 0.1832], ["C", 0.6667, 0.8333, 0.1832], ["C", 0.5, 1.0, 0.1832], ["C", 0.6667, 0.3333, 0.1832], ["C", 0.8333, 0.6667, 0.1832], ["C", 0.8333, 0.1667, 0.1832], ["Si", 1.0, 0.5, 0.2256], ["Si", 0.1667, 0.8333, 0.2256], ["Si", 0.0, 0.0, 0.2256], ["Si", 0.1667, 0.3333, 0.2256], ["Si", 0.3333, 0.6667, 0.2256], ["Si", 0.3333, 0.1667, 0.2256], ["Si", 0.5, 0.5, 0.2256], ["Si", 0.6667, 0.8333, 0.2256], ["Si", 0.5, 1.0, 0.2256], ["Si", 0.6667, 0.3333, 0.2256], ["Si", 0.8333, 0.6667, 0.2256], ["Si", 0.8333, 0.1667, 0.2256], ["C", 0.1667, 0.6667, 0.2397], ["C", 0.3333, 0.0, 0.2397], ["C", 0.1667, 0.1667, 0.2397], ["C", 0.3333, 0.5, 0.2397], ["C", 0.5, 0.8333, 0.2397], ["C", 0.5, 0.3333, 0.2397], ["C", 0.6667, 0.6667, 0.2397], ["C", 0.8333, 0.0, 0.2397], ["C", 0.6667, 0.1667, 0.2397], ["C", 0.8333, 0.5, 0.2397], ["C", 0.0, 0.8333, 0.2397], ["C", 0.0, 0.3333, 0.2397], ["H", 0.1667, 0.6667, 0.2637], ["H", 0.3333, 0.0, 0.2637], ["H", 0.1667, 0.1667, 0.2637], ["H", 0.3333, 0.5, 0.2637], ["H", 0.5, 0.8333, 0.2637], ["H", 0.5, 0.3333, 0.2637], ["H", 0.6667, 0.6667, 0.2637], ["H", 0.8333, 0.0, 0.2637], ["H", 0.6667, 0.1667, 0.2637], ["H", 0.8333, 0.5, 0.2637], ["H", 0.0, 0.8333, 0.2637], ["H", 0.0, 0.3333, 0.2637], ["O", 0.9117, 0.3567, 0.7093], ["Lu", 0.7099, 0.2997, 0.8092], ["Lu", 0.7734, 0.2935, 0.9328], ["O", 0.4281, 0.8101, 0.8939], ["Lu", 0.4886, 0.8191, 0.6849], ["Ca", 0.502, 0.1307, 0.8777], ["O", 0.9987, 0.9975, 0.9623], ["Lu", 0.35, 0.555, 0.7437], ["O", 0.1509, 0.8136, 0.9632], ["O", 0.5275, 0.5098, 0.7613], ["O", 0.1761, 0.1806, 0.9057], ["Lu", 0.6485, 0.4888, 0.6763], ["O", 0.4087, 0.9757, 0.8333], ["O", 0.8382, 0.1743, 0.9629], ["O", 0.6515, 0.0958, 0.9086], ["O", 0.8339, 0.1661, 0.6498], ["O", 0.8268, 0.4813, 0.9028], ["O", 0.3338, 0.4846, 0.9026], ["O", 0.1911, 0.0762, 0.7029], ["O", 0.6742, 0.3456, 0.6481], ["Lu", 0.2501, 0.817, 0.7484], ["O", 0.5066, 0.5157, 0.963], ["O", 0.5526, 0.5548, 0.8406], ["Lu", 0.2868, 0.0669, 0.8142], ["O", 0.1824, 0.6049, 0.7254], ["O", 0.8675, 0.8755, 0.7112], ["O", 0.8674, 0.8064, 0.7779], ["Lu", 0.5294, 0.8942, 0.9358], ["O", 0.2646, 0.4121, 0.7084], ["Ca", 0.2074, 0.0009, 0.9348], ["O", 0.7438, 0.5447, 0.7209], ["O", 0.3471, 0.6898, 0.9618], ["Ca", 0.9135, 0.0187, 0.8063], ["O", 0.3755, 0.7564, 0.7808], ["O", 0.8336, 0.6728, 0.9635], ["O", 0.9932, 0.5, 0.6509], ["O", 0.272, 0.5421, 0.8468], ["O", 0.7732, 0.3579, 0.7624], ["Lu", 0.9543, 0.4657, 0.8694], ["Lu", 0.2713, 0.2734, 0.678], ["Lu", 0.8367, 0.9952, 0.678], ["O", 0.6517, 0.8891, 0.8433], ["O", 0.0609, 0.9219, 0.83], ["Lu", 0.4045, 0.3594, 0.9302], ["O", 0.6492, 0.6691, 0.8986], ["O", 0.518, 0.3291, 0.8946], ["O", 0.1732, 0.3461, 0.9617], ["O", 0.054, 0.7751, 0.7258], ["O", 0.484, 0.0148, 0.9638], ["O", 0.5027, 0.2662, 0.7944], ["Lu", 0.7244, 0.2286, 0.6807], ["O", 0.1924, 0.8586, 0.6513], ["O", 0.002, 0.0018, 0.6503], ["Lu", 0.0036, 0.1675, 0.9342], ["O", 0.3357, 0.1879, 0.9632], ["Lu", 0.3499, 0.0333, 0.6818], ["Lu", 0.5393, 0.9191, 0.8087], ["O", 0.6622, 0.8403, 0.652], ["Lu", 0.9543, 0.7086, 0.8103], ["Lu", 0.9491, 0.5475, 0.7369], ["O", 0.8175, 0.6561, 0.6507], ["Lu", 0.2494, 0.7975, 0.871], ["Lu", 0.13, 0.4824, 0.6836], ["Lu", 0.2001, 0.5873, 0.8058], ["Lu", 0.8279, 0.1793, 0.747], ["O", 0.5393, 0.715, 0.7189], ["O", 0.7139, 0.0556, 0.7075], ["Lu", 0.4228, 0.4234, 0.8066], ["O", 0.4772, 0.4767, 0.6513], ["O", 0.5141, 0.0147, 0.6525], ["Lu", 0.7156, 0.7127, 0.7415], ["O", 0.9944, 0.3253, 0.9018], ["O", 0.1211, 0.6284, 0.9017], ["O", 0.6677, 0.8479, 0.963], ["O", 0.8015, 0.5092, 0.8331], ["O", 0.8671, 0.9932, 0.9044], ["O", 0.2583, 0.9865, 0.885], ["O", 0.3928, 0.9103, 0.7121], ["Lu", 0.4887, 0.6708, 0.8705], ["O", 0.981, 0.8164, 0.9072], ["Lu", 0.5765, 0.3484, 0.7472], ["Lu", 0.7833, 0.0779, 0.8717], ["Lu", 0.6746, 0.5145, 0.8736], ["Lu", 0.0532, 0.9902, 0.8758], ["Lu", 0.0552, 0.9801, 0.7425], ["O", 0.756, 0.2505, 0.8528], ["Lu", 0.194, 0.3272, 0.8678], ["O", 0.7121, 0.1009, 0.7895], ["O", 0.2844, 0.2448, 0.8352], ["O", 0.9884, 0.1419, 0.8508], ["Lu", 0.7949, 0.8025, 0.9316], ["O", 0.6624, 0.3413, 0.9634], ["O", 0.5364, 0.2647, 0.7016], ["Ca", 0.0027, 0.8146, 0.6796], ["O", 0.9986, 0.49, 0.9615], ["O", 0.15, 0.3313, 0.6502], ["O", 0.3481, 0.1739, 0.6474], ["O", 0.0906, 0.6536, 0.8396], ["Lu", 0.2027, 0.5281, 0.9316], ["O", 0.3255, 0.6618, 0.6537], ["O", 0.9743, 0.1163, 0.7596], ["Lu", 0.9823, 0.6534, 0.9338], ["O", 0.2276, 0.9881, 0.7705], ["O", 0.2543, 0.4461, 0.7848], ["O", 0.0543, 0.6331, 0.779]]}, "structure_after_r2scan": {"lattice_angstrom": [[9.228, 5.328, 0.0], [-9.228, 5.328, 0.0], [0.0, 0.0, 44.641]], "sites_fractional": [["Si", 0.9974, 0.5001, 0.6149], ["Si", 0.1726, 0.8352, 0.615], ["Si", 0.0029, 0.9994, 0.6138], ["Si", 0.1623, 0.3327, 0.6121], ["Si", 0.3287, 0.6619, 0.6162], ["Si", 0.3387, 0.1678, 0.6126], ["Si", 0.4944, 0.4963, 0.614], ["Si", 0.6628, 0.8286, 0.614], ["Si", 0.5033, 1.0, 0.6152], ["Si", 0.6687, 0.3326, 0.6119], ["Si", 0.8272, 0.6609, 0.6143], ["Si", 0.8354, 0.1641, 0.6134], ["C", 0.1664, 0.6659, 0.6009], ["C", 0.3372, 0.0003, 0.5999], ["C", 0.1683, 0.1663, 0.5998], ["C", 0.3307, 0.4992, 0.5999], ["C", 0.497, 0.8303, 0.6013], ["C", 0.5019, 0.334, 0.599], ["C", 0.6631, 0.664, 0.6001], ["C", 0.8332, 0.9959, 0.6003], ["C", 0.668, 0.1643, 0.5999], ["C", 0.8334, 0.5, 0.5993], ["C", 0.9999, 0.8303, 0.6015], ["C", 0.9969, 0.333, 0.5993], ["Si", 0.1667, 0.6664, 0.5582], ["Si", 0.3344, 0.9998, 0.5576], ["Si", 0.1669, 0.1664, 0.5574], ["Si", 0.333, 0.5005, 0.5576], ["Si", 0.4987, 0.8324, 0.5581], ["Si", 0.5004, 0.3337, 0.5571], ["Si", 0.6659, 0.6661, 0.5577], ["Si", 0.8332, 0.9989, 0.5576], ["Si", 0.6667, 0.1659, 0.5575], ["Si", 0.8338, 0.5003, 0.5573], ["Si", 0.9998, 0.8323, 0.5581], ["Si", 0.999, 0.3336, 0.5573], ["C", 0.1667, 0.5, 0.5435], ["C", 0.3333, 0.8333, 0.5435], ["C", 0.1667, 1.0, 0.5435], ["C", 0.3333, 0.3333, 0.5435], ["C", 0.5, 0.6667, 0.5435], ["C", 0.5, 0.1667, 0.5435], ["C", 0.6667, 0.5, 0.5435], ["C", 0.8333, 0.8333, 0.5435], ["C", 0.6667, 1.0, 0.5435], ["C", 0.8333, 0.3333, 0.5435], ["C", 0.0, 0.6667, 0.5435], ["C", 0.0, 0.1667, 0.5435], ["Si", 0.1667, 0.5, 0.5011], ["Si", 0.3333, 0.8333, 0.5011], ["Si", 0.1667, 1.0, 0.5011], ["Si", 0.3333, 0.3333, 0.5011], ["Si", 0.5, 0.6667, 0.5011], ["Si", 0.5, 0.1667, 0.5011], ["Si", 0.6667, 0.5, 0.5011], ["Si", 0.8333, 0.8333, 0.5011], ["Si", 0.6667, 1.0, 0.5011], ["Si", 0.8333, 0.3333, 0.5011], ["Si", 0.0, 0.6667, 0.5011], ["Si", 0.0, 0.1667, 0.5011], ["C", 0.1667, 0.6667, 0.4869], ["C", 0.3333, 0.0, 0.4869], ["C", 0.1667, 0.1667, 0.4869], ["C", 0.3333, 0.5, 0.4869], ["C", 0.5, 0.8333, 0.4869], ["C", 0.5, 0.3333, 0.4869], ["C", 0.6667, 0.6667, 0.4869], ["C", 0.8333, 0.0, 0.4869], ["C", 0.6667, 0.1667, 0.4869], ["C", 0.8333, 0.5, 0.4869], ["C", 0.0, 0.8333, 0.4869], ["C", 0.0, 0.3333, 0.4869], ["Si", 0.1667, 0.6667, 0.4447], ["Si", 0.3333, 0.0, 0.4447], ["Si", 0.1667, 0.1667, 0.4447], ["Si", 0.3333, 0.5, 0.4447], ["Si", 0.5, 0.8333, 0.4447], ["Si", 0.5, 0.3333, 0.4447], ["Si", 0.6667, 0.6667, 0.4447], ["Si", 0.8333, 0.0, 0.4447], ["Si", 0.6667, 0.1667, 0.4447], ["Si", 0.8333, 0.5, 0.4447], ["Si", 0.0, 0.8333, 0.4447], ["Si", 0.0, 0.3333, 0.4447], ["C", 1.0, 0.5, 0.4307], ["C", 0.1667, 0.8333, 0.4307], ["C", 0.0, 0.0, 0.4307], ["C", 0.1667, 0.3333, 0.4307], ["C", 0.3333, 0.6667, 0.4307], ["C", 0.3333, 0.1667, 0.4307], ["C", 0.5, 0.5, 0.4307], ["C", 0.6667, 0.8333, 0.4307], ["C", 0.5, 1.0, 0.4307], ["C", 0.6667, 0.3333, 0.4307], ["C", 0.8333, 0.6667, 0.4307], ["C", 0.8333, 0.1667, 0.4307], ["Si", 1.0, 0.5, 0.3883], ["Si", 0.1667, 0.8333, 0.3883], ["Si", 0.0, 0.0, 0.3883], ["Si", 0.1667, 0.3333, 0.3883], ["Si", 0.3333, 0.6667, 0.3883], ["Si", 0.3333, 0.1667, 0.3883], ["Si", 0.5, 0.5, 0.3883], ["Si", 0.6667, 0.8333, 0.3883], ["Si", 0.5, 1.0, 0.3883], ["Si", 0.6667, 0.3333, 0.3883], ["Si", 0.8333, 0.6667, 0.3883], ["Si", 0.8333, 0.1667, 0.3883], ["C", 0.1667, 0.6667, 0.3741], ["C", 0.3333, 0.0, 0.3741], ["C", 0.1667, 0.1667, 0.3741], ["C", 0.3333, 0.5, 0.3741], ["C", 0.5, 0.8333, 0.3741], ["C", 0.5, 0.3333, 0.3741], ["C", 0.6667, 0.6667, 0.3741], ["C", 0.8333, 0.0, 0.3741], ["C", 0.6667, 0.1667, 0.3741], ["C", 0.8333, 0.5, 0.3741], ["C", 0.0, 0.8333, 0.3741], ["C", 0.0, 0.3333, 0.3741], ["H", 0.1667, 0.6667, 0.3502], ["H", 0.3333, 0.0, 0.3502], ["H", 0.1667, 0.1667, 0.3502], ["H", 0.3333, 0.5, 0.3502], ["H", 0.5, 0.8333, 0.3502], ["H", 0.5, 0.3333, 0.3502], ["H", 0.6667, 0.6667, 0.3502], ["H", 0.8333, 0.0, 0.3502], ["H", 0.6667, 0.1667, 0.3502], ["H", 0.8333, 0.5, 0.3502], ["H", 0.0, 0.8333, 0.3502], ["H", 0.0, 0.3333, 0.3502], ["Si", 0.0043, 0.4975, 1.0], ["Si", 0.1622, 0.8261, 0.9996], ["Si", 0.9993, 0.9976, 0.9995], ["Si", 0.168, 0.3337, 0.9988], ["Si", 0.3352, 0.6704, 0.0003], ["Si", 0.3337, 0.169, 0.0001], ["Si", 0.5006, 0.5035, 0.9995], ["Si", 0.6669, 0.8353, 0.0002], ["Si", 0.4999, 0.0076, 0.9998], ["Si", 0.6655, 0.3391, 0.0008], ["Si", 0.8328, 0.666, 0.0011], ["Si", 0.8315, 0.1686, 0.999], ["C", 0.1675, 0.6651, 0.0145], ["C", 0.3298, 0.9988, 0.0132], ["C", 0.1655, 0.1667, 0.0133], ["C", 0.3327, 0.5015, 0.0134], ["C", 0.5013, 0.8383, 0.0135], ["C", 0.4985, 0.3359, 0.0146], ["C", 0.6668, 0.6687, 0.0141], ["C", 0.8337, 0.002, 0.0131], ["C", 0.6672, 0.1706, 0.0138], ["C", 0.8371, 0.5012, 0.0141], ["C", 0.9997, 0.8331, 0.0142], ["C", 0.0004, 0.3307, 0.0136], ["Si", 0.1667, 0.6662, 0.0565], ["Si", 0.3324, 0.9995, 0.056], ["Si", 0.1662, 0.1667, 0.056], ["Si", 0.3327, 0.4998, 0.056], ["Si", 0.5002, 0.8344, 0.0562], ["Si", 0.4994, 0.3338, 0.0564], ["Si", 0.6665, 0.6669, 0.0563], ["Si", 0.8335, 0.0005, 0.056], ["Si", 0.6669, 0.1673, 0.0562], ["Si", 0.8344, 0.5002, 0.0563], ["Si", 0.0002, 0.8335, 0.0563], ["Si", 0.0001, 0.3326, 0.0561], ["C", 0.1667, 0.5, 0.0704], ["C", 0.3333, 0.8333, 0.0704], ["C", 0.1667, 1.0, 0.0704], ["C", 0.3333, 0.3333, 0.0704], ["C", 0.5, 0.6667, 0.0704], ["C", 0.5, 0.1667, 0.0704], ["C", 0.6667, 0.5, 0.0704], ["C", 0.8333, 0.8333, 0.0704], ["C", 0.6667, 1.0, 0.0704], ["C", 0.8333, 0.3333, 0.0704], ["C", 0.0, 0.6667, 0.0704], ["C", 0.0, 0.1667, 0.0704], ["Si", 0.1667, 0.5, 0.1128], ["Si", 0.3333, 0.8333, 0.1128], ["Si", 0.1667, 1.0, 0.1128], ["Si", 0.3333, 0.3333, 0.1128], ["Si", 0.5, 0.6667, 0.1128], ["Si", 0.5, 0.1667, 0.1128], ["Si", 0.6667, 0.5, 0.1128], ["Si", 0.8333, 0.8333, 0.1128], ["Si", 0.6667, 1.0, 0.1128], ["Si", 0.8333, 0.3333, 0.1128], ["Si", 0.0, 0.6667, 0.1128], ["Si", 0.0, 0.1667, 0.1128], ["C", 0.1667, 0.6667, 0.1269], ["C", 0.3333, 0.0, 0.1269], ["C", 0.1667, 0.1667, 0.1269], ["C", 0.3333, 0.5, 0.1269], ["C", 0.5, 0.8333, 0.1269], ["C", 0.5, 0.3333, 0.1269], ["C", 0.6667, 0.6667, 0.1269], ["C", 0.8333, 0.0, 0.1269], ["C", 0.6667, 0.1667, 0.1269], ["C", 0.8333, 0.5, 0.1269], ["C", 0.0, 0.8333, 0.1269], ["C", 0.0, 0.3333, 0.1269], ["Si", 0.1667, 0.6667, 0.1692], ["Si", 0.3333, 0.0, 0.1692], ["Si", 0.1667, 0.1667, 0.1692], ["Si", 0.3333, 0.5, 0.1692], ["Si", 0.5, 0.8333, 0.1692], ["Si", 0.5, 0.3333, 0.1692], ["Si", 0.6667, 0.6667, 0.1692], ["Si", 0.8333, 0.0, 0.1692], ["Si", 0.6667, 0.1667, 0.1692], ["Si", 0.8333, 0.5, 0.1692], ["Si", 0.0, 0.8333, 0.1692], ["Si", 0.0, 0.3333, 0.1692], ["C", 1.0, 0.5, 0.1832], ["C", 0.1667, 0.8333, 0.1832], ["C", 0.0, 0.0, 0.1832], ["C", 0.1667, 0.3333, 0.1832], ["C", 0.3333, 0.6667, 0.1832], ["C", 0.3333, 0.1667, 0.1832], ["C", 0.5, 0.5, 0.1832], ["C", 0.6667, 0.8333, 0.1832], ["C", 0.5, 1.0, 0.1832], ["C", 0.6667, 0.3333, 0.1832], ["C", 0.8333, 0.6667, 0.1832], ["C", 0.8333, 0.1667, 0.1832], ["Si", 1.0, 0.5, 0.2256], ["Si", 0.1667, 0.8333, 0.2256], ["Si", 0.0, 0.0, 0.2256], ["Si", 0.1667, 0.3333, 0.2256], ["Si", 0.3333, 0.6667, 0.2256], ["Si", 0.3333, 0.1667, 0.2256], ["Si", 0.5, 0.5, 0.2256], ["Si", 0.6667, 0.8333, 0.2256], ["Si", 0.5, 1.0, 0.2256], ["Si", 0.6667, 0.3333, 0.2256], ["Si", 0.8333, 0.6667, 0.2256], ["Si", 0.8333, 0.1667, 0.2256], ["C", 0.1667, 0.6667, 0.2397], ["C", 0.3333, 0.0, 0.2397], ["C", 0.1667, 0.1667, 0.2397], ["C", 0.3333, 0.5, 0.2397], ["C", 0.5, 0.8333, 0.2397], ["C", 0.5, 0.3333, 0.2397], ["C", 0.6667, 0.6667, 0.2397], ["C", 0.8333, 0.0, 0.2397], ["C", 0.6667, 0.1667, 0.2397], ["C", 0.8333, 0.5, 0.2397], ["C", 0.0, 0.8333, 0.2397], ["C", 0.0, 0.3333, 0.2397], ["H", 0.1667, 0.6667, 0.2637], ["H", 0.3333, 0.0, 0.2637], ["H", 0.1667, 0.1667, 0.2637], ["H", 0.3333, 0.5, 0.2637], ["H", 0.5, 0.8333, 0.2637], ["H", 0.5, 0.3333, 0.2637], ["H", 0.6667, 0.6667, 0.2637], ["H", 0.8333, 0.0, 0.2637], ["H", 0.6667, 0.1667, 0.2637], ["H", 0.8333, 0.5, 0.2637], ["H", 0.0, 0.8333, 0.2637], ["H", 0.0, 0.3333, 0.2637], ["O", 0.9054, 0.3214, 0.7093], ["Lu", 0.6961, 0.2652, 0.8091], ["Lu", 0.6939, 0.2363, 0.933], ["O", 0.3929, 0.7371, 0.8989], ["Lu", 0.4863, 0.7961, 0.6856], ["Ca", 0.4799, 0.0962, 0.8748], ["O", 0.9958, 0.9901, 0.9623], ["Lu", 0.3308, 0.5016, 0.7415], ["O", 0.1453, 0.8009, 0.9632], ["O", 0.5127, 0.4712, 0.762], ["O", 0.16, 0.1448, 0.9053], ["Lu", 0.6342, 0.4681, 0.6756], ["O", 0.3896, 0.9315, 0.834], ["O", 0.829, 0.1736, 0.9615], ["O", 0.6154, 0.0434, 0.9049], ["O", 0.8361, 0.1522, 0.6503], ["O", 0.8137, 0.4374, 0.9052], ["O", 0.3203, 0.4445, 0.9018], ["O", 0.1743, 0.0282, 0.7039], ["O", 0.6745, 0.3332, 0.6487], ["Lu", 0.2411, 0.7787, 0.7478], ["O", 0.5007, 0.5114, 0.9632], ["O", 0.5463, 0.5066, 0.8422], ["Lu", 0.2702, 0.0235, 0.8141], ["O", 0.1772, 0.5704, 0.7254], ["O", 0.8527, 0.8375, 0.7102], ["O", 0.8534, 0.7616, 0.7776], ["Lu", 0.5131, 0.8659, 0.9371], ["O", 0.2388, 0.3598, 0.7063], ["Ca", 0.1964, 0.985, 0.9353], ["O", 0.7309, 0.509, 0.7213], ["O", 0.3435, 0.683, 0.9632], ["Ca", 0.8948, 0.9683, 0.806], ["O", 0.3662, 0.7195, 0.7811], ["O", 0.8322, 0.6634, 0.9645], ["O", 0.9944, 0.5002, 0.6514], ["O", 0.2804, 0.4976, 0.843], ["O", 0.764, 0.3233, 0.7628], ["Lu", 0.9384, 0.4275, 0.8703], ["Lu", 0.2039, 0.202, 0.6754], ["Lu", 0.828, 0.9675, 0.6777], ["O", 0.6284, 0.8451, 0.845], ["O", 0.0476, 0.8763, 0.8305], ["Lu", 0.4056, 0.3462, 0.9324], ["O", 0.6319, 0.6195, 0.9007], ["O", 0.524, 0.2837, 0.9023], ["O", 0.1704, 0.3333, 0.9609], ["O", 0.0406, 0.7338, 0.726], ["O", 0.5055, 0.0247, 0.9627], ["O", 0.4882, 0.2263, 0.7949], ["Lu", 0.7155, 0.2038, 0.6804], ["O", 0.1927, 0.8525, 0.6513], ["O", 0.012, 0.007, 0.6514], ["Lu", 0.9906, 0.1519, 0.9338], ["O", 0.333, 0.1733, 0.9635], ["Lu", 0.3531, 0.0177, 0.6825], ["Lu", 0.525, 0.8821, 0.8095], ["O", 0.6564, 0.8263, 0.6515], ["Lu", 0.9455, 0.6655, 0.8104], ["Lu", 0.9376, 0.5078, 0.7364], ["O", 0.8077, 0.6447, 0.6511], ["Lu", 0.238, 0.7584, 0.872], ["Lu", 0.1299, 0.467, 0.6813], ["Lu", 0.1924, 0.5465, 0.8046], ["Lu", 0.8137, 0.1414, 0.7465], ["O", 0.5213, 0.6733, 0.7183], ["O", 0.6993, 0.0201, 0.7068], ["Lu", 0.4035, 0.3841, 0.8084], ["O", 0.4842, 0.4858, 0.6504], ["O", 0.5153, 0.0058, 0.6529], ["Lu", 0.7, 0.6742, 0.7412], ["O", 0.9859, 0.2808, 0.894], ["O", 0.1004, 0.5908, 0.9017], ["O", 0.6651, 0.8385, 0.9629], ["O", 0.7955, 0.4736, 0.8347], ["O", 0.8502, 0.9649, 0.9056], ["O", 0.2439, 0.9461, 0.886], ["O", 0.3816, 0.8809, 0.7119], ["Lu", 0.4786, 0.6277, 0.8707], ["O", 0.9597, 0.7796, 0.9073], ["Lu", 0.5669, 0.3136, 0.747], ["Lu", 0.7718, 0.0453, 0.8714], ["Lu", 0.664, 0.4703, 0.8764], ["Lu", 0.0392, 0.9522, 0.8762], ["Lu", 0.0379, 0.9335, 0.7428], ["O", 0.7304, 0.2092, 0.8525], ["Lu", 0.174, 0.2858, 0.8683], ["O", 0.6973, 0.0639, 0.7896], ["O", 0.2742, 0.2002, 0.8367], ["O", 0.9708, 0.09, 0.8491], ["Lu", 0.779, 0.7736, 0.9318], ["O", 0.6619, 0.3516, 0.9648], ["O", 0.534, 0.227, 0.7028], ["Ca", 0.0004, 0.783, 0.6796], ["O", 0.0211, 0.4921, 0.9632], ["O", 0.1481, 0.3289, 0.6484], ["O", 0.3498, 0.173, 0.6494], ["O", 0.087, 0.6114, 0.8395], ["Lu", 0.2148, 0.5248, 0.9314], ["O", 0.3215, 0.6524, 0.6536], ["O", 0.9511, 0.0672, 0.7593], ["Lu", 0.9662, 0.6193, 0.9354], ["O", 0.2104, 0.9437, 0.7708], ["O", 0.2333, 0.3971, 0.783], ["O", 0.043, 0.5899, 0.7787]]}, "definitions": "The barrier for holes is the channel's valence edge less the insulator's, and that for electrons is the insulator's conduction edge less the channel's. By our own rule, the glass's valence edge passes over one filled level for every 20 anions, which in oxides usually puts it 0.2 to 0.7 eV under the highest, and with nitrogen can put it further. Its conduction edge passes over up to as many empty levels that are spread over fewer than ten atoms.", "run_times": ["r²SCAN and HSE06 on the channel's crystal (8 atoms): 8 s on 16 vCPUs (Intel Xeon).", "melt, quench and vibrations of the glass with PET-MAD, 6 runs (98 atoms): 849 to 3,425 s each on 4 vCPUs (AMD EPYC, Intel Xeon).", "r²SCAN relaxation of the glass in the DFT code, 6 runs (98 atoms): 200 to 2,115 s each on 16 vCPUs (AMD EPYC, Intel Xeon).", "levels of the glass in the DFT code, once with HSE06 and twice with dielectric-dependent PBE0, 6 runs (98 atoms): 679 to 1,018 s each on 16 vCPUs (AMD EPYC, Intel Xeon).", "melt and quench of the insulator on the channel with PET-MAD, 10 runs (273 atoms): 646 to 12,651 s each on 16 vCPUs (AMD EPYC, Intel Xeon).", "r²SCAN relaxation of the stack in the DFT code, 10 runs (369 atoms): 258 to 908 s each on 16 vCPUs (AMD EPYC, Intel Xeon)."]}